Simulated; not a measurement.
{"formula": "Sr4Ir3C5", "space_group": "C2/m", "property": "optical response and colour of a metal", "method": {"name": "r²SCAN", "program": "dft", "known_error": "In our tests on 21 metals, its reflectance near 633 nm missed the measured one by 4 percentage points in the median, but by 19 to 28 in copper, TiN and AuAl₂, and in an earlier test by 38 in VN."}, "notes": ["The spectrum is that of independent particles, without local fields or spin–orbit coupling. The free electrons' damping isn't calculated, but taken as 0.1 eV. The transitions between bands are smeared by 0.1 eV, and their lifetimes, which would smooth peaks and dips, are left out.", "A reflectance is a flat surface's at normal incidence, and the colour is that of its mirror reflection in daylight. They and ε are means over polarisations. The film is free-standing and has that mean ε, and the sunlight is AM1.5G. The sphere is far smaller than the wavelength, and a value for a range is a mean over photon energy.", "The lowest plasmon is taken as the first energy at which ε₁ rises through zero with an ε₂ under 2, or under 5 if that zero is sharp. The strongest peak of energy loss can lie far higher."], "values": {"unscreened_plasma_energy_of_free_electrons_eV": 2.28, "least_unscreened_plasma_energy_over_polarisations_eV": 0.33, "polarisation_of_plasmon_and_onset": "in the direction in which the crystal conducts best", "lowest_plasmon_eV": 1.51, "interband_onset_eV": null, "width_of_clear_window_above_plasmon_eV": 0.0, "reflectance_percent": {"450 nm": 35, "550 nm": 33, "633 nm": 34, "650 nm": 35}, "permittivity_at_633_nm": {"ε1": 4.3, "ε2": 6.8}, "interband_ε2": {"0.5 eV": 24, "0.75 eV": 8.1, "1 eV": 8.1, "1.25 eV": 8.0, "1.5 eV": 6.1, "2 eV": 6.4, "3 eV": 6.6, "5 eV": 4.2}, "colour_CIELAB": {"L*": 65, "a*": 0, "b*": -1, "C*": 1}, "sunlight_absorbed_by_an_opaque_piece_percent": 61, "daylight_through_a_10_nm_film_percent": 49, "width_of_hyperbolic_range_eV": 0.72, "absorption_of_a_small_sphere_in_water_um2_per_um3": {"400 to 700 nm": 17, "700 to 1350 nm": 8.2}, "mean_interband_ε2_from_800_to_2500_nm": 9.1}, "structure": {"cell": {"a": 11.727, "b": 4.011, "c": 10.488, "beta": 111.53}, "sites": [["Sr", "4i", 0.0997, 0, 0.3991], ["Sr", "4i", 0.2537, 0, 0.8377], ["Ir", "2a", 0, 0, 0], ["Ir", "4i", 0.4573, 0, 0.1659], ["C", "2b", 0, 0.5, 0], ["C", "4i", 0.3303, 0, 0.3919], ["C", "4i", 0.3937, 0, 0.314]], "relaxed_in": "r²SCAN", "starting_structure": "a calculated one from the Alexandria database"}, "ground_state": {"method": "r²SCAN", "program": "dft", "energy_above_hull_meV_per_atom": 23, "magnetic_order": "none"}, "notes_on_the_results": {"notes": ["The free electrons' plasma energy is 2.28 eV (3.4 along b, 2.1 along c and 0.3 perpendicular to the bc plane). The plasmon is given for light polarised in the direction in which the crystal conducts best. With the transitions between bands, the lowest plasmon lies at 1.51 eV, where that polarisation's ε₁ rises through zero and ε₂, with the free electrons' part, is 3.8. With such a loss a zero counts only if its width is under a fifth of its energy, and this one's width is 0.22 eV, which depends on the assumed damping.", "Up to 8 eV, the mean ε₂ of the transitions between bands has local peaks of 8.5 at 1.8 eV, 10 at 2.5 eV and 8.6 at 3.7 eV. For light polarised in the direction in which the crystal conducts best, the ε₂ of the transitions between bands is already over 1 at 0.3 eV, the lowest energy that is looked at, so no onset is given. It is over 1 at the plasmon, so no clear window, in which it would stay under 1, opens there.", "At 633 nm, by axis, ε is −1.8 + 9.2i along b, 5.6 + 6.0i nearly perpendicular to the ab plane and 9.2 + 5.2i at 7° from a. Depending on the polarisation, the reflectance runs from 23 to 45%, a contrast of 22 points.", "Between 0.5 and 5 eV, a small sphere of it in water absorbs with its most prominent peak at 1.44 eV, where its cross-section for each volume is 15 μm² per μm³ and ε is −2.4 + 4.1i for the polarisation that absorbs most. By 5 eV that cross-section has risen further, to 54. The sphere's plasmon needs ε₁ near −3.5 and a small ε₂.", "From 0.37 eV to 1.09 eV the crystal is hyperbolic: ε₁ is negative for one polarisation and positive for another, and in both larger in size than ε₂. The loss matters least at 0.88 eV, where ε is −23 + 7.9i along b and 6.4 + 1.7i at 48° from a. Its lower end is set by the negative ε₁, and just beyond it ε is −121 + 124i along b. Its upper end is set by the positive ε₁, and just beyond it ε is 6.5 + 6.7i at 44° from c."]}, "run_times": {"this_property": ["r²SCAN single point with independent-particle optics (12 atoms, 288 k-points, 144-point k-mesh for the optics, 159 bands, k·p interpolation between the k-points): 44 s on 16 vCPUs (AMD EPYC)."]}}